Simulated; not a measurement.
{"material": "A free film of monoclinic (P2₁/c) ZrO2 with (-111) faces, 6 layers of cations thick, at its crystal's own lattice, bare, doped with 1 × (1 Be for Zr and 1 O vacancy) in the cell", "series": ["A free film of monoclinic (P2₁/c) ZrO2 with (-111) faces, 6 layers of cations thick, at its crystal's own lattice, bare, doped with 1 × (a dopant's neutral group) in the cell. What changes is the dopant.", "A free film of a compound in the phase monoclinic (P2₁/c) with (-111) faces, 6 layers of cations thick, at its crystal's own lattice, bare, doped with 1 × (1 Be for the host's cation and 1 O vacancy) in the cell. What changes is the compound.", "A free film of ZrO2, 6 layers of cations thick, with 4 in each, at its crystal's own lattice, doped with 1 × (1 Be for Zr and 1 O vacancy) in the cell. What changes is the phase and its face."], "method": "Plane-wave PAW DFT in VASP 6.6.1, with static nuclei and a 600 eV cutoff, on a neutral periodic film of Zr23BeO47 with 14 Å of vacuum and a dipole correction. It was cut from the crystal's r²SCAN+rVV10 structure (indexed on a cell of 5.130, 5.234 and 5.291 Å at 90.0°, 99.1° and 90.0°), with a face of 6.760 × 7.328 Å at 63.6°. Energies are on a 1×2 k-mesh that is shifted off Γ. Levels are on a 2×2 one with Γ, which can miss a band's edge, and so are HSE06's energies, as differences from r²SCAN+rVV10's. One-shot HSE06 is HSE06's energy and levels on r²SCAN+rVV10's orbitals, without self-consistency. There is no vibrational energy, substrate or electrode. The cell has 24 cation sites, 4 in each layer, so the dopants aren't dilute. At each depth the learned potential PET-MAD, with an electrostatic term of ours, searched their sites and surroundings, from the undoped film's r²SCAN+rVV10 structure. The dopants stay in the named layers of cations, or for an anion beside them, and anything that only balances their charge may lie about a layer further. The middle is only 2 layers under a face's, so it isn't the bulk. It is both central layers, which dopants may share, so the sign of the vacuum's step there can depend on which the search took. r²SCAN+rVV10 relaxed the lowest few, with every atom free and steps from PET-MAD, and the other functionals' values are single points on the lowest that keeps the phase, or failing that the lowest. For the solution energy the undoped film takes up 1 cation of wurtzite BeO and gives off 1 cation of monoclinic ZrO2. By our own mark, a doped film keeps its phase if the bonds of the half of its cations that lie furthest from the dopants are, as vectors, within 0.16 Å of the undoped film's on average.", "known_errors": ["r²SCAN+rVV10's segregation energies, against 4 estimated from annealed surfaces (Y in ZrO2 and Al2O3, Ca in MgO and Mg in Al2O3): 143% off on average (our mark is 50%), and 3 are too large in size; 4 of 4 have the right sign. This missed our marks. Their trends across dopants, and the solution energies, are unchecked.", "The crystals' ionisation energies in HSE06, one-shot or self-consistent, against 9 from photoemission on oxides and GaN: 7% off on average (our mark is 10%), and 3 are too large in size; the changes between them are 71% off (mark 50%), and 24 of 27 go the right way. This missed our marks.", "A search with twice the effort, from another seed, found a lower form, by over 0.05 eV a cell, in 3 of 35 of the dopants' depths that keep their phase. The largest gain was 1.05 eV a cell, or 70% of their mean solution energy.", "In PBEsol, Quantum ESPRESSO's energies for each area differ from VASP's by 1.1% on average, in 82 of our bare films.", "On average over the 319 of our bare ZrO2 films that had both, one-shot HSE06 differs from self-consistent HSE06 by 0.2% in the energy for each area, +0.05 eV (+0.6%) in the ionisation energy and +0.12 eV (+2.4%) in the gap.", "A dopant's own empty level may be further off. One-shot gaps are wider than self-consistent ones by 10% in TiO2, 32% in CeO2, and within 5% of them in our other compounds that had both.", "A doped film often has several nearly tied forms, and which is lowest can change the vacuum's step by 1 eV, or as much as its whole size."], "doubts": ["Some of these results are doubtful; see the notes after them."], "thickness_at_the_crystal's_density_nm": 1.9, "segregation_energy_eV_per_Be": {"about": "The film's energy with the dopants there, over that with them in its middle.", "in the top layer": {"r²SCAN+rVV10": -2.121, "r²SCAN": -1.972, "PBEsol": -1.881, "LDA": -2.035, "one-shot HSE06": -1.952, "methods_agree_on_the_sign": "yes"}, "in the second layer": {"r²SCAN+rVV10": -0.78, "r²SCAN": -0.631, "PBEsol": -0.663, "LDA": -0.86, "one-shot HSE06": -0.581, "methods_agree_on_the_sign": "yes"}}, "about_the_edges": "Against the vacuum beside each face. The film's own edges are its last filled and first empty levels, wherever in the film they lie.", "the_undoped_film's_own_edges_eV": {"r²SCAN+rVV10": {"top": {"ionisation_energy": 6.85, "electron_affinity": 2.96}, "bottom": {"ionisation_energy": 6.85, "electron_affinity": 2.95}, "gap": 3.89}, "one-shot HSE06": {"top": {"ionisation_energy": 7.6, "electron_affinity": 2.52}, "bottom": {"ionisation_energy": 7.59, "electron_affinity": 2.52}, "gap": 5.08}}, "about_the_sites": "Coordinations are Hoppe's effective ones, with their weighted bond lengths, and charges are Bader's. A vacancy's place is the undoped film's O site that is left over when the others are paired with the doped film's anions. Those often move so that two or more sites share the vacancy, and another of them, a few Å away, could then as well have been given.", "with_the_dopants": {"in the top layer": {"search": "PET-MAD relaxed 604 starts, of which 0 left the phase, and r²SCAN+rVV10 relaxed 1. Of PET-MAD's starts, 3 came from the forms that like dopants or hosts take.", "r²SCAN+rVV10_change_in_the_bonds_far_from_them_A": 0.01, "that_change_in_each_layer_from_the_top_A": [0.64, 0.08, 0.03, 0.01, 0.01, 0.01], "solution_energy_eV_per_Be": {"r²SCAN+rVV10": 1.117, "r²SCAN": 1.067, "PBEsol": 1.062, "LDA": 1.159, "one-shot HSE06": 1.002, "methods_agree_on_the_sign": "yes"}, "change_from_the_undoped_film_in_the_top's_vacuum_over_the_bottom's_eV": {"r²SCAN+rVV10": 0.25, "r²SCAN": 0.26, "PBEsol": 0.23, "LDA": 0.23}, "the_film's_own_edges_eV": {"r²SCAN+rVV10": {"top": {"ionisation_energy": 7.03, "electron_affinity": 3.2}, "bottom": {"ionisation_energy": 6.77, "electron_affinity": 2.94}, "gap": 3.83}, "one-shot HSE06": {"top": {"ionisation_energy": 7.8, "electron_affinity": 2.76}, "bottom": {"ionisation_energy": 7.54, "electron_affinity": 2.5}, "gap": 5.04}}, "r²SCAN+rVV10_sites": [{"what": "Be", "depth_under_the_top_layer_A": 0.23, "coordination": 3.0, "bond_A": 1.575, "bader_charge_e": 1.73}, {"what": "O vacancy", "depth_under_the_top_layer_A": -1.41, "distances_to_those_before_A": [2.6]}]}, "in the second layer": {"search": "PET-MAD relaxed 701 starts, of which 0 left the phase, and r²SCAN+rVV10 relaxed 6. Of PET-MAD's starts, 8 came from the forms that like dopants or hosts take. The others ended +0.30, +0.40, +0.40, +0.40 and +0.51 eV from this one.", "r²SCAN+rVV10_change_in_the_bonds_far_from_them_A": 0.04, "that_change_in_each_layer_from_the_top_A": [0.91, 0.53, 0.15, 0.07, 0.03, 0.02], "solution_energy_eV_per_Be": {"r²SCAN+rVV10": 2.458, "r²SCAN": 2.408, "PBEsol": 2.28, "LDA": 2.335, "one-shot HSE06": 2.374, "methods_agree_on_the_sign": "yes"}, "change_from_the_undoped_film_in_the_top's_vacuum_over_the_bottom's_eV": {"r²SCAN+rVV10": -0.26, "r²SCAN": -0.27, "PBEsol": -0.23, "LDA": -0.23}, "the_film's_own_edges_eV": {"r²SCAN+rVV10": {"top": {"ionisation_energy": 6.57, "electron_affinity": 2.66}, "bottom": {"ionisation_energy": 6.83, "electron_affinity": 2.92}, "gap": 3.91}, "one-shot HSE06": {"top": {"ionisation_energy": 7.32, "electron_affinity": 2.2}, "bottom": {"ionisation_energy": 7.58, "electron_affinity": 2.46}, "gap": 5.12}}, "r²SCAN+rVV10_sites": [{"what": "Be", "depth_under_the_top_layer_A": 2.75, "coordination": 3.0, "bond_A": 1.577, "bader_charge_e": 1.74}, {"what": "O vacancy", "depth_under_the_top_layer_A": -0.63, "distances_to_those_before_A": [4.8]}]}, "in the middle": {"search": "PET-MAD relaxed 577 starts, of which 8 left the phase, and r²SCAN+rVV10 relaxed 3. Of PET-MAD's starts, 5 came from the forms that like dopants or hosts take. The others ended +0.01 and +0.15 eV from this one.", "r²SCAN+rVV10_change_in_the_bonds_far_from_them_A": 0.02, "that_change_in_each_layer_from_the_top_A": [0.03, 0.1, 0.6, 0.04, 0.01, 0.01], "solution_energy_eV_per_Be": {"r²SCAN+rVV10": 3.238, "r²SCAN": 3.039, "PBEsol": 2.943, "LDA": 3.194, "one-shot HSE06": 2.955, "methods_agree_on_the_sign": "yes"}, "change_from_the_undoped_film_in_the_top's_vacuum_over_the_bottom's_eV": {"r²SCAN+rVV10": 0.31, "r²SCAN": 0.31, "PBEsol": 0.28, "LDA": 0.29}, "the_film's_own_edges_eV": {"r²SCAN+rVV10": {"top": {"ionisation_energy": 6.8, "electron_affinity": 3.42}, "bottom": {"ionisation_energy": 6.48, "electron_affinity": 3.11}, "gap": 3.37}, "one-shot HSE06": {"top": {"ionisation_energy": 7.55, "electron_affinity": 2.92}, "bottom": {"ionisation_energy": 7.23, "electron_affinity": 2.61}, "gap": 4.62}}, "r²SCAN+rVV10_sites": [{"what": "Be", "depth_under_the_top_layer_A": 6.06, "coordination": 3.0, "bond_A": 1.563, "bader_charge_e": 1.73}, {"what": "O vacancy", "depth_under_the_top_layer_A": 6.09, "distances_to_those_before_A": [2.71]}]}}, "r²SCAN+rVV10_structure_with_the_dopants_in_the_top_layer": {"cell_A": [[6.76, 0.0, 0.0], [3.255, 6.566, 0.0], [0.0, 0.0, 32.0]], "fractional_positions": {"O": "0.7759 0.0150 0.7811; 0.0768 0.1846 0.7680; 0.4038 0.4934 0.7663; 0.8153 0.5538 0.7601; 0.4756 0.1596 0.7261; 0.0633 0.7063 0.7232; 0.4337 0.7876 0.7170; 0.7869 0.2412 0.6944; 0.1333 0.3645 0.6811; 0.7112 0.8741 0.6737; 0.3877 0.5238 0.6586; 0.1158 0.9024 0.6484; 0.7917 0.5490 0.6320; 0.3516 0.0736 0.6276; 0.7194 0.1853 0.6154; 0.0905 0.6047 0.5927; 0.4487 0.7254 0.5815; 0.0103 0.2467 0.5758; 0.6916 0.8948 0.5608; 0.4156 0.2709 0.5492; 0.0967 0.9186 0.5334; 0.6576 0.4399 0.5274; 0.0150 0.5620 0.5155; 0.3952 0.9721 0.4946; 0.7532 0.0931 0.4825; 0.3139 0.6157 0.4764; 0.9951 0.2634 0.4614; 0.7183 0.6388 0.4491; 0.4010 0.2870 0.4346; 0.9605 0.8089 0.4284; 0.3188 0.9319 0.4166; 0.6964 0.3420 0.3950; 0.0598 0.4596 0.3835; 0.6161 0.9862 0.3774; 0.3016 0.6305 0.3632; 0.0227 0.0093 0.3503; 0.7092 0.6565 0.3355; 0.2641 0.1798 0.3287; 0.6234 0.2907 0.3166; 0.0114 0.7067 0.2968; 0.3643 0.8350 0.2859; 0.9187 0.3591 0.2798; 0.5951 0.0035 0.2550; 0.3268 0.3665 0.2474; 0.0284 0.0331 0.2356; 0.5621 0.5445 0.2325; 0.9407 0.6762 0.2189", "Zr": "0.7470 0.2779 0.7571; 0.1672 0.3850 0.7469; 0.7139 0.8442 0.7406; 0.5053 0.2159 0.6642; 0.0320 0.6656 0.6547; 0.4688 0.7640 0.6529; 0.9904 0.2118 0.6431; 0.8092 0.5846 0.5652; 0.3361 0.0310 0.5573; 0.7713 0.1330 0.5521; 0.2965 0.5815 0.5436; 0.1151 0.9530 0.4660; 0.6400 0.3998 0.4580; 0.0741 0.5024 0.4531; 0.5985 0.9492 0.4447; 0.4180 0.3216 0.3676; 0.9434 0.7705 0.3591; 0.3830 0.8658 0.3531; 0.9009 0.3221 0.3458; 0.2417 0.1383 0.2637; 0.7315 0.6889 0.2634; 0.6821 0.2468 0.2549; 0.1955 0.6904 0.2465", "Be": "0.2990 0.6899 0.7385"}}, "notes_on_the_results": {"doubts": ["With the host's own atoms put back, the film with the dopants in the second layer relaxes in PET-MAD to 1.97 eV over the undoped film, so its values probably include a lasting rearrangement of the host.", "With the dopants in the second layer, the O vacancy has ended at or partly at the top face, so the values there include its own segregation."]}, "run_times": ["a crystal's r²SCAN+rVV10 relaxation in VASP, with steps from PET-MAD (12 atoms): 274 s on 16 vCPUs (AMD EPYC).", "a search of the faces with the learned potential PET-MAD, 2 runs (72 atoms): 107 to 313 s each on 16 vCPUs (Intel Xeon).", "a film's r²SCAN+rVV10 relaxation in VASP, with steps from PET-MAD, 11 runs (71 to 72 atoms): 766 to 1,259 s each on 16 vCPUs (AMD EPYC, Intel Xeon).", "a search of the dopants' sites with the learned potential PET-MAD, 12 runs (71 atoms): 188 to 773 s each on 32 vCPUs (AMD EPYC, Intel Xeon).", "a search of the dopants' sites with the learned potential PET-MAD, 3 runs (71 atoms): 87 to 129 s each on 8 vCPUs (AMD EPYC).", "a film's single points in VASP, in r²SCAN+rVV10, r²SCAN, PBEsol and the LDA, with Bader's charges by critic2, 4 runs (71 to 72 atoms): 1,437 to 1,830 s each on 16 vCPUs (AMD EPYC, Intel Xeon).", "a film's one-shot HSE06 single point in VASP, after one in r²SCAN+rVV10, 4 runs (71 to 72 atoms): 1,086 to 2,009 s each on 32 vCPUs (AMD EPYC, Intel Xeon).", "a crystal's single points in VASP, in r²SCAN+rVV10, r²SCAN, PBEsol and the LDA, with Bader's charges by critic2, 2 runs (4 to 12 atoms): 53 to 253 s each on 8 vCPUs (AMD EPYC).", "a crystal's one-shot HSE06 single point in VASP, after one in r²SCAN+rVV10, 3 runs (4 to 12 atoms): 38 to 276 s each on 8 vCPUs (AMD EPYC).", "a crystal's r²SCAN+rVV10 relaxation in VASP, with steps from PET-MAD (4 atoms): 88 s on 8 vCPUs (AMD EPYC).", "a crystal's single points in VASP, in r²SCAN+rVV10, r²SCAN, PBEsol and the LDA, with Bader's charges by critic2 (12 atoms): 179 s on 16 vCPUs (AMD EPYC)."]}